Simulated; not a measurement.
{"title": "Selective deposition: binding and first reactions of FC₆H₄NH₂ [4-fluoroaniline] on methylated amorphous SiO₂ (a model of SiOCH), with 2.8 Si–CH₃ and 1.4 OH per nm²", "notation": "A star marks what is bound to the surface.", "series": [{"series": "Selective deposition: FC₆H₄NH₂ [4-fluoroaniline] on each surface", "what_changes": "the surface"}, {"series": "Selective deposition: each inhibitor on methylated amorphous SiO₂ (a model of SiOCH), with 2.8 Si–CH₃ and 1.4 OH per nm²", "what_changes": "the inhibitor"}], "method": {"slab": "The slab was cut from a glass that the learned potential PET-MAD-S 1.6 quenched from the melt, and that r²SCAN+rVV10 relaxed to zero stress. Its lower part is held, and the cut bonds there are capped with H or OH. That potential chose which silanols to condense, and CH₃ then took the place of four of the six OH that were left. One OH lies in the open, and the other is sheltered, on a Si that also bears a CH₃. r²SCAN+rVV10 relaxed that, and found none of a learned potential's annealed forms lower. For this record DFT relaxed all but the 34 held atoms of the slab's 109 (Si₂₉C₄H₂₀O₅₆), in a periodic cell of 12.05 by 12.04 Å at 91° (1.45 nm²) that is 32.5 Å high.", "dft": "Plane-wave PAW DFT, with a cutoff of 570 eV (around which the plane waves fade out), the Γ point alone, Gaussian smearing of 0.01 eV and a dipole correction. Each gas is one molecule in a box, at the same cutoff. Structures were converged on r²SCAN+rVV10's own forces, to 0.03 eV/Å unless a doubt says otherwise, by our optimiser, in which a learned potential only chooses the next point. Each energy is then a single point with a search for lower electronic states, magnetic ones included. The values in HSE06-D3(BJ), optB88-vdW, rev-vdW-DF2 and ωB97M-V are such single points on r²SCAN+rVV10's structures, and not those methods' own minima or saddles.", "search_for_poses": "Poses of the whole molecule were proposed by the learned potential PET-MAD-S 1.6.0 and another learned potential, from 240 starts and by brief heating. DFT relaxed 6 of the lowest. The bound state is the lowest that stayed whole, of those and of the reactions' own starts, and a lower one may exist.", "search_for_reactions": "The sorts of reaction were chosen by rule, from the molecule's groups and the face's sites. Each was searched with the potential PET-MAD (PET-MAD-S 1.6, learned from r²SCAN without spin), with D3(BJ) added, from many docked starts at a few sites of each kind and from the lowest poses, by climbing from half-made bonds and by driving them. A second search with a learned potential proposed further paths. DFT followed the likeliest paths of the likeliest sorts, going by their tops and by how firmly their products are held. A product is its own path's, and a lower one may lie at another site. A saddle has a negative curvature in DFT, and was followed down on both sides. No barrier was searched for between the gas, the bound state and a path's own start, unless its outcome or doubts say so. A lower path, or another reaction altogether, may exist.", "warnings": "The optimiser's points go through the program's interface for dynamics, which can warn of a trajectory's energy whenever the search jumps to an unrelated structure. A real change of electronic state at a given structure shows against its single point, and is then listed as a doubt.", "states": "All of these are r²SCAN+rVV10's, unless a key names another method. An atom's number is its place in the cell, and a bonded neighbour is any atom within about 1.3 times the sum of the covalent radii, which at a saddle can be a mere contact. Energies count from the surface before the step, with any arriving gas far away. An imaginary wavenumber is from DFT's curvature along a direction that the optimiser's model gave, so its size is a lower limit. A slab's gap and edges are those of the whole thin slab at its k-points, surface states and underside included, so they aren't the material's own. Where a molecule has no bound empty level, its LUMO is a state of its box. The dipole is the whole cell's, and is positive where its positive end is on top. Lists of vibrations hold the other atoms still, and so can give a smaller imaginary one. Positions are those of the molecule and the atoms that hold it, with the vacuum along +z."}, "known_errors": ["This method's transition states missed our check against measurements: r²SCAN+rVV10 put 18 of 19, mostly of small molecules on silicon and metals, lower against the gas than experiments do, and was off by 0.38 eV on average (76% of their mean size, or 3.7 decades in a rate at 250 °C), and rev-vdW-DF2 by 0.30 eV (59%). A second check judged r²SCAN+rVV10's mean errors by pass marks that we fixed beforehand. Its measurements are mostly of small molecules, and its desorptions mostly of weakly bound ones, near 200 K. The 55 free-energy barriers to desorption from metals were 22% off, mostly too high, which passes, but is no better than guessing one value for all (rev-vdW-DF2 was 30% off, mostly too low, and misses). Without Au and Ag r²SCAN+rVV10's error is 32%, which would miss. The 31 on bare oxides and graphite were 18% off, which passes (rev-vdW-DF2 was 29% off, and misses). The 20 prefactors of desorption were 1.5 decades off, mostly too high, which only just passes, but is no better than guessing one value for all. The 16 free-energy barriers to a first reaction on metals were 26% off, mostly too low, which misses (rev-vdW-DF2 was 26% off, mostly too low, and misses). The 14 free-energy barriers to a layer's decomposition on metals were 51% off, mostly too high, which misses, and is no better than guessing one value for all (rev-vdW-DF2 was 50% off, and misses). The worst was four times too high, in a perfect layer that left its fragments no free site, and 3 more layers gave no value. The 10 chances that a precursor reacts at a collision were 4.2 decades off, too high in 8, which misses, and is no better than guessing one value for all (rev-vdW-DF2 was 4.0 decades off, too high in 8, and misses). About half of those references are our estimates from the dose that saturates a face, whereas the calculation is for its best site. The 12 chances that H₂ or CH₄ reacts at a collision with a metal were 1.6 decades off, too high in 12, which passes (rev-vdW-DF2 was 1.0 decades off, too high in 10, and passes). The 43 full layers' densities were 27% off, which misses. On metals the outcome was right for 42 of 43 molecules that react on heating, and 18 of 27 that leave whole, which misses. Another 5 of its slowest cases hadn't ended. No rate was checked for a precursor of Mo, Ru or Hf, on a native oxide, or for any precursor on a layer.", "In r²SCAN+rVV10, 39 bound states moved by 0.02 eV on average (1% of the binding), and by 0.2 eV at most. The tops of 34 fastest reactions moved by 0.11 eV (11% of the barrier): four were lower by 0.1 to 0.5 eV, and three were higher, the worst by 0.8 and 1.2 eV. Once a slower reaction's top fell by 0.5 eV, which made it the fastest. Both searches share their potentials and their rules for sites, so they can miss the same path.", "Outside the rates, energies are electronic ones, extrapolated to no smearing, with no zero-point, thermal or entropy terms and no spin–orbit coupling. They hold for this slab and coverage, and the slab's size wasn't varied for this case.", "The face is one ideal slab, without steps, defects or impurities other than any that its description names, and it carries one such molecule in each cell.", "These are calculated steps on ideal slabs, and no forecast of whether or where a film grows, even where the methods agree. A rule that we built on such steps called 22 of 50 published cases of selective deposition rightly (44%), where always saying “no selectivity” gets 25.", "The SiOCH slab may not be in its lowest form. "], "doubts": ["This is one patch of 1.5 nm² of one glass, whose sites differ from each other and from other patches'. It has strained small rings, and hollows about 5 Å deep. Its methyls are all on top, where a real low-k film also has them inside, and often pores."], "binding": {"value": {"quantity": "adsorption energy, which is negative where it binds. With its sign turned it's the barrier to desorption, if none lies in the way of adsorption", "eV": {"r²SCAN+rVV10": -0.94, "HSE06-D3(BJ)": -1.05, "optB88-vdW": -1.15, "rev-vdW-DF2": -0.91, "ωB97M-V": -0.99}, "agreement": "The slab's 5 methods with dispersion agree on the sign, and span 0.24 eV, or 26% of r²SCAN+rVV10's value."}, "relaxed_poses_above_the_lowest_in_r²SCAN+rVV10_eV": "0.00, 0.00, 0.13, 0.13, 0.21, 0.22. These are the relaxations' own energies, before any search for a lower magnetic state.", "held_by": "1 hydrogen bond between its N and the face's H and 1 hydrogen bond between its H and the face's O", "shortest_distances_Å": {"its N to the face's H": 1.89, "its H to the face's O": 2.25}, "states": {"the surface alone": {"bonded_neighbours_Å": {"O61": "Si52 1.62, Si67 1.63", "H107": "O106 0.96"}, "bader_charges_e": {"O61": -1.68, "H107": 0.61}, "gap_eV": {"r²SCAN+rVV10": 6.29, "HSE06-D3(BJ)": 7.33}, "band_edges_from_the_vacuum_eV": {"r²SCAN+rVV10": {"highest_filled": -7.73, "lowest_empty": -1.43}, "HSE06-D3(BJ)": {"highest_filled": -8.57, "lowest_empty": -1.24}}, "dipole_e_Å": -0.13}, "the free molecule": {"bonded_neighbours_Å": {"N110": "H119 1.01, H118 1.01, C111 1.39", "F115": "C114 1.35", "H119": "N110 1.01"}, "bader_charges_e": {"N110": -1.14, "F115": -0.69, "H119": 0.39}, "homo_lumo_gap_eV": {"r²SCAN+rVV10": 3.95, "HSE06-D3(BJ)": 4.75}}, "the bound molecule": {"bonded_neighbours_Å": {"O61": "Si52 1.63, Si67 1.64", "H107": "O106 0.98", "N110": "H118 1.01, H119 1.01, C111 1.42", "F115": "C114 1.35", "H119": "N110 1.01"}, "bader_charges_e": {"O61": -1.68, "H107": 0.63, "N110": -1.13, "F115": -0.69, "H119": 0.41, "sum over the atoms from the gas": 0.05}, "gap_eV": {"r²SCAN+rVV10": 4.18, "HSE06-D3(BJ)": 4.96}, "dipole_e_Å": -0.09}}, "vibrations": {"method": "r²SCAN+rVV10, harmonic, with imaginary wavenumbers written as negative", "moving_atoms": "C6H7FN", "zero_point_energy_less_the_reactants_eV": 0.06, "wavenumbers_per_cm": [3572, 3484, 3212, 3192, 3190, 3176, 3158, 1655, 1644, 1637, 1536, 1468, 1383, 1323, 1277, 1240, 1174, 1160, 1102, 1030, 1027, 963, 944, 910, 859, 843, 817, 767, 733, 699, 653, 515, 467, 447, 431, 389, 374, 330, 187, 97, 79, 70, 49, 39, 25]}, "positions_Å": "Si52 1.99 0.30 12.12; O61 2.91 -0.40 13.27; Si67 3.53 -1.76 13.95; O106 -0.84 0.95 15.87; H107 0.14 1.02 15.84; N110 2.02 1.10 16.01; C111 2.57 2.38 16.24; C112 3.13 3.11 15.19; C113 3.59 4.40 15.38; C114 3.51 4.95 16.65; F115 3.95 6.22 16.85; C116 2.99 4.25 17.72; C117 2.51 2.96 17.51; H118 2.14 0.48 16.80; H119 2.44 0.66 15.20; H120 3.19 2.66 14.20; H121 3.99 4.98 14.56; H122 2.95 4.71 18.70; H123 2.08 2.40 18.33"}, "reactions": [{"sort": "scission of its N–H bond", "equation": "FC₆H₄NH₂ → C₆H₅FN* + H*, by N–H scission, opening one of the face's Si–O bonds", "reacting_bonds": {"where_the_path's_search_began": "with the molecule's H brought to an O atom bonded to two Si, and its N to a Si atom bonded to four O, across the bond between those", "bonds_to_form": ["H118–O89", "N110–Si62"], "bonds_to_break": ["N110–H118", "O89–Si62"]}, "outcome": "One saddle was found on the path. At the path's start the molecule had already made a five-fold adduct with the face. Driven back in DFT, that crossed a saddle at about -0.43 eV in r²SCAN+rVV10, which isn't clearly above the rest of the path.", "values": [{"quantity": "barrier, from the bound molecule to the highest saddle", "eV": {"r²SCAN+rVV10": 1.49, "HSE06-D3(BJ)": 1.45, "optB88-vdW": 1.59, "rev-vdW-DF2": 1.53, "ωB97M-V": 1.5}, "agreement": "The slab's 5 methods with dispersion span 0.14 eV, or 9% of r²SCAN+rVV10's value."}, {"quantity": "energy of the highest saddle, from the reactants apart", "eV": {"r²SCAN+rVV10": 0.55, "HSE06-D3(BJ)": 0.4, "optB88-vdW": 0.45, "rev-vdW-DF2": 0.62, "ωB97M-V": 0.5}, "agreement": "The slab's 5 methods with dispersion agree on the sign, and span 0.22 eV, or 40% of r²SCAN+rVV10's value."}, {"quantity": "reaction energy with all the products on the surface, from the reactants apart", "eV": {"r²SCAN+rVV10": -0.55, "HSE06-D3(BJ)": -0.64, "optB88-vdW": -0.54, "rev-vdW-DF2": -0.34, "ωB97M-V": -0.62}, "agreement": "The slab's 5 methods with dispersion agree on the sign, and span 0.30 eV, or 55% of r²SCAN+rVV10's value."}], "states": [{"state": "the path's start", "is": "a minimum", "energy_eV": -0.57, "lengths_Å": {"H118–O89": 2.21, "N110–Si62": 2.0, "N110–H118": 1.02, "O89–Si62": 1.7}, "bonded_neighbours_Å": {"Si62": "O68 1.65, O49 1.68, O56 1.69, O89 1.70, N110 2.00", "O89": "Si75 1.59, Si62 1.70", "N110": "H118 1.02, H119 1.02, C111 1.45, Si62 2.00", "H118": "N110 1.02"}, "bader_charges_e": {"Si62": 3.33, "O89": -1.68, "N110": -1.26, "H118": 0.42, "sum over the atoms from the gas": 0.07}, "gap_eV": {"r²SCAN+rVV10": 4.72, "HSE06-D3(BJ)": 5.57}, "dipole_e_Å": 0.0}, {"state": "the saddle", "is": "a saddle", "energy_eV": 0.55, "lengths_Å": {"H118–O89": 1.09, "N110–Si62": 1.84, "N110–H118": 1.48, "O89–Si62": 1.95}, "angles_deg": {"N110–H118–O89": 130, "Si62–O89–H118": 79, "H118–N110–Si62": 75, "O89–Si62–N110": 76}, "imaginary_wavenumber_per_cm": 438, "bonded_neighbours_Å": {"Si62": "O68 1.64, O56 1.65, O49 1.67, O89 1.95, N110 1.84", "O89": "H118 1.09, Si75 1.63, Si62 1.95", "N110": "H119 1.02, C111 1.43, Si62 1.84", "H118": "O89 1.09"}, "bader_charges_e": {"Si62": 3.32, "O89": -1.56, "N110": -1.49, "H118": 0.61, "sum over the atoms from the gas": -0.07}, "gap_eV": {"r²SCAN+rVV10": 4.59, "HSE06-D3(BJ)": 5.42}, "dipole_e_Å": -0.14}, {"state": "the path's end", "is": "a minimum", "energy_eV": -0.55, "lengths_Å": {"H118–O89": 0.97, "N110–Si62": 1.7, "N110–H118": 3.23, "O89–Si62": 3.31}, "bonded_neighbours_Å": {"Si62": "O56 1.60, O68 1.61, O49 1.65, N110 1.70", "O89": "H118 0.97, Si75 1.61", "N110": "H119 1.01, C111 1.40, Si62 1.70", "H118": "O89 0.97"}, "bader_charges_e": {"Si62": 3.32, "O89": -1.52, "N110": -1.61, "H118": 0.67, "sum over the atoms from the gas": -0.12}, "gap_eV": {"r²SCAN+rVV10": 4.04, "HSE06-D3(BJ)": 4.79}, "dipole_e_Å": -0.36}], "vibrations_at_its_top": {"method": "r²SCAN+rVV10, harmonic, with imaginary wavenumbers written as negative", "moving_atoms": "C6H6FNO2Si", "zero_point_energy_less_the_reactants_eV": -0.05, "wavenumbers_per_cm": [3474, 3194, 3194, 3182, 3158, 2063, 1640, 1629, 1533, 1447, 1377, 1325, 1309, 1261, 1245, 1180, 1174, 1114, 1032, 972, 952, 935, 902, 881, 857, 845, 825, 780, 741, 715, 681, 649, 615, 571, 560, 537, 470, 462, 440, 437, 405, 359, 348, 294, 174, 151, 96, 87, 48, 28, -345]}, "positions_Å": {"the saddle": "O49 1.63 6.66 11.53; O56 1.65 4.38 12.55; Si62 1.61 5.95 13.04; O68 0.28 5.89 13.99; Si75 1.03 8.84 14.53; O89 1.90 7.79 13.64; N110 3.20 5.89 13.97; C111 3.30 4.93 15.03; C112 3.14 5.35 16.34; C113 3.20 4.44 17.39; C114 3.41 3.11 17.10; F115 3.47 2.22 18.11; C116 3.59 2.66 15.80; C117 3.54 3.58 14.76; H118 2.76 7.29 14.08; H119 3.95 5.76 13.30; H120 2.98 6.40 16.55; H121 3.08 4.75 18.42; H122 3.80 1.61 15.62; H123 3.67 3.24 13.74", "the path's end": "O49 1.76 6.86 11.71; O56 1.93 4.34 12.36; Si62 1.67 5.80 12.97; O68 0.19 5.80 13.62; Si75 0.76 9.13 14.32; O89 0.88 9.00 12.71; N110 2.88 6.23 14.08; C111 3.11 5.61 15.32; C112 3.58 6.35 16.41; C113 3.79 5.74 17.64; C114 3.51 4.39 17.77; F115 3.72 3.80 18.97; C116 3.06 3.63 16.72; C117 2.87 4.24 15.48; H118 1.14 8.21 12.21; H119 3.30 7.15 13.99; H120 3.75 7.41 16.29; H121 4.14 6.31 18.49; H122 2.88 2.57 16.85; H123 2.55 3.64 14.64"}}, {"sort": "condensation of its N–H with the face's O–H group", "equation": "OH* + FC₆H₄NH₂ → C₆H₅FN* + H₂O", "reacting_bonds": {"where_the_path's_search_began": "in place of an OH bonded to one Si", "bonds_to_form": ["H119–O106", "Si71–N110"], "bonds_to_break": ["N110–H119", "Si71–O106"]}, "outcome": "One saddle was found on the path.", "values": [{"quantity": "barrier, from the bound molecule to the highest saddle", "eV": {"r²SCAN+rVV10": 1.8, "HSE06-D3(BJ)": 1.89, "optB88-vdW": 1.87, "rev-vdW-DF2": 1.81, "ωB97M-V": 1.87}, "agreement": "The slab's 5 methods with dispersion span 0.09 eV, or 5% of r²SCAN+rVV10's value."}, {"quantity": "energy of the highest saddle, from the reactants apart", "eV": {"r²SCAN+rVV10": 0.86, "HSE06-D3(BJ)": 0.84, "optB88-vdW": 0.72, "rev-vdW-DF2": 0.9, "ωB97M-V": 0.88}, "agreement": "The slab's 5 methods with dispersion agree on the sign, and span 0.18 eV, or 21% of r²SCAN+rVV10's value."}, {"quantity": "reaction energy with all the products on the surface, from the reactants apart", "eV": {"r²SCAN+rVV10": -0.22, "HSE06-D3(BJ)": -0.32, "optB88-vdW": -0.39, "rev-vdW-DF2": -0.17, "ωB97M-V": -0.3}, "agreement": "The slab's 5 methods with dispersion agree on the sign, and span 0.22 eV, or 100% of r²SCAN+rVV10's value."}, {"quantity": "reaction energy with the by-product in the gas, from the reactants apart", "eV": {"r²SCAN+rVV10": 0.21, "HSE06-D3(BJ)": 0.07, "optB88-vdW": 0.04, "rev-vdW-DF2": 0.2, "ωB97M-V": 0.09}, "agreement": "The slab's 5 methods with dispersion agree on the sign, and span 0.17 eV, or 81% of r²SCAN+rVV10's value."}, {"quantity": "desorption energy of the by-product, which includes the surface's relaxation afterwards, with no barrier searched for", "eV": {"r²SCAN+rVV10": 0.43, "HSE06-D3(BJ)": 0.39, "optB88-vdW": 0.43, "rev-vdW-DF2": 0.37, "ωB97M-V": 0.4}, "agreement": "The slab's 5 methods with dispersion agree on the sign, and span 0.06 eV, or 14% of r²SCAN+rVV10's value."}], "states": [{"state": "the saddle", "is": "a saddle", "energy_eV": 0.86, "lengths_Å": {"H119–O106": 1.21, "Si71–N110": 1.85, "N110–H119": 1.29, "Si71–O106": 1.95}, "angles_deg": {"N110–H119–O106": 134, "Si71–O106–H119": 74, "H119–N110–Si71": 77, "O106–Si71–N110": 75}, "imaginary_wavenumber_per_cm": 1105, "bonded_neighbours_Å": {"Si71": "O78 1.63, O66 1.67, O65 1.68, O106 1.95, N110 1.85", "O106": "H107 0.96, H119 1.21, Si71 1.95", "N110": "H118 1.02, H119 1.29, C111 1.44, Si71 1.85", "H119": "O106 1.21, N110 1.29"}, "bader_charges_e": {"Si71": 3.32, "O106": -1.29, "N110": -1.46, "H119": 0.57}, "gap_eV": {"r²SCAN+rVV10": 4.59, "HSE06-D3(BJ)": 5.45}, "dipole_e_Å": 0.12}, {"state": "the path's end", "is": "a minimum", "energy_eV": -0.22, "lengths_Å": {"H119–O106": 0.96, "Si71–N110": 1.7, "N110–H119": 3.7, "Si71–O106": 3.72}, "bonded_neighbours_Å": {"Si71": "O78 1.61, O65 1.62, O66 1.65, N110 1.70", "O106": "H119 0.96, H107 0.97", "N110": "H118 1.02, C111 1.41, Si71 1.70", "H119": "O106 0.96"}, "bader_charges_e": {"Si71": 3.33, "O106": -1.18, "N110": -1.59, "H119": 0.57}, "gap_eV": {"r²SCAN+rVV10": 3.77, "HSE06-D3(BJ)": 4.47}, "dipole_e_Å": -0.27}, {"state": "the surface after the step", "is": "a minimum", "lengths_Å": {"Si71–N110": 1.7}, "bonded_neighbours_Å": {"Si71": "O78 1.61, O65 1.62, O66 1.65, N110 1.70", "N110": "H118 1.01, C111 1.41, Si71 1.70"}, "bader_charges_e": {"Si71": 3.33, "N110": -1.59}, "gap_eV": {"r²SCAN+rVV10": 4.09, "HSE06-D3(BJ)": 4.78}, "band_edges_from_the_vacuum_eV": {"r²SCAN+rVV10": {"highest_filled": -5.33, "lowest_empty": -1.25}, "HSE06-D3(BJ)": {"highest_filled": -5.82, "lowest_empty": -1.03}}, "dipole_e_Å": -0.01}]}], "rates": {"about": "Rates are by transition-state theory, from each named method's energies on r²SCAN+rVV10's structures, with a value for each temperature. The spread is the range of the methods' logarithms. rev-vdW-DF2 and optB88-vdW are close kin, so their agreement shows little. Gases are ideal, with their translation, rigid rotation, symmetry number and spin. Calculated vibrations are r²SCAN+rVV10's harmonic ones, of the whole molecule and of the surface's light atoms that it engages. A small imaginary one counts as real, and any under 50 cm⁻¹ is raised to that. Estimated vibrations come from a rule of ours, which turns a gas's rigid motions into soft vibrations and is fitted to calculated ones, so their prefactors are only typical ones. On 919 calculated states, most of them outside that fit, it misses the free energy's thermal part by 12% on average (about 13-fold in a rate at 280 °C), and by far more with bulky ligands, so it's shifted to match a like calculated state where there is one. Every site is taken to cover 0.2 nm², to match the calculated one, to ignore its neighbours and to trap each molecule that strikes it while it's empty. Desorption follows from that by detailed balance. “At once” marks a constant over kT/h, about 10¹³ s⁻¹, where this theory fails and no spread is given. A reaction's rate is how fast an unreacted site is converted for good, if that were its only reaction. A product can fall back until its by-product leaves, or until a further step uses it up, which is assumed to take a second. Only the time that a site spends unreacted is counted, so a rate can exceed that step's. The rate includes the wait for a molecule, so it can't exceed the collisions, and methods that all reach that limit may still differ on the barrier. Tunnelling, other conformers and a weakly bound molecule's free gliding are left out, so the spread isn't the whole error. These are single steps on an ideal face, and not rates of growth.", "celsius": [150, 250, 350, 450], "gas_pressure_Pa": 10, "log10_collisions_with_a_site_per_second": [4.4, 4.3, 4.3, 4.3], "the_whole_molecule": {"vibrations": "calculated", "entropy_of_adsorption_J_per_mol_K_at_250_C_and_1_bar": -185, "desorption": {"log10_prefactor_per_second_at_250_C": 17.8, "arrhenius_activation_energy_eV_at_250_C": {"r²SCAN+rVV10": 0.83, "rev-vdW-DF2": 0.8, "optB88-vdW": 1.04, "HSE06-D3(BJ)": 0.94, "ωB97M-V": 0.88}, "log10_rate_constant_per_second": {"r²SCAN+rVV10": [7.9, 9.8, 11.0, 11.9], "rev-vdW-DF2": [8.2, 10.0, 11.3, 12.1], "optB88-vdW": [5.4, 7.8, 9.4, 10.5], "HSE06-D3(BJ)": [6.6, 8.7, 10.2, 11.2], "ωB97M-V": [7.2, 9.3, 10.6, 11.6], "spread": [2.8, 2.2, 1.9, 1.6]}}, "log10_share_of_sites_taken_if_it_did_not_react": {"r²SCAN+rVV10": [-3.5, -5.4, -6.7, -7.7], "rev-vdW-DF2": [-3.8, -5.7, -7.0, -7.9], "optB88-vdW": [-1.0, -3.4, -5.1, -6.2], "HSE06-D3(BJ)": [-2.2, -4.4, -5.9, -6.9], "ωB97M-V": [-2.8, -4.9, -6.3, -7.3], "spread": [2.8, 2.3, 1.9, 1.7]}}, "reactions": [{"equation": "FC₆H₄NH₂ → C₆H₅FN* + H*, by N–H scission, opening one of the face's Si–O bonds", "note": "By r²SCAN+rVV10 at 250 °C its product mostly falls back, so its rate rests on the assumed further step, and would be higher if that is quicker.", "vibrations": "calculated", "over_its_transition_state_from_the_bound_molecule": {"log10_prefactor_per_second_at_250_C": 12.2, "arrhenius_activation_energy_eV_at_250_C": {"r²SCAN+rVV10": 1.39, "rev-vdW-DF2": 1.44, "optB88-vdW": 1.5, "HSE06-D3(BJ)": 1.36, "ωB97M-V": 1.4}, "log10_rate_constant_per_second": {"r²SCAN+rVV10": [-4.3, -1.2, 1.0, 2.6], "rev-vdW-DF2": [-4.9, -1.6, 0.6, 2.2], "optB88-vdW": [-5.6, -2.2, 0.1, 1.8], "HSE06-D3(BJ)": [-3.9, -0.8, 1.3, 2.8], "ωB97M-V": [-4.5, -1.3, 0.9, 2.5], "spread": [1.7, 1.4, 1.2, 1.0]}}, "log10_reverse_rate_constant_per_second": {"r²SCAN+rVV10": [0.3, 2.6, 4.2, 5.4], "rev-vdW-DF2": [2.0, 4.0, 5.4, 6.3], "optB88-vdW": [1.6, 3.7, 5.1, 6.1], "HSE06-D3(BJ)": [1.0, 3.2, 4.7, 5.7], "ωB97M-V": [0.0, 2.4, 4.0, 5.2], "spread": [2.0, 1.6, 1.4, 1.1]}, "log10_rate_of_first_reaching_its_product_per_site_per_second": {"r²SCAN+rVV10": [-7.8, -6.6, -5.7, -5.1], "rev-vdW-DF2": [-8.7, -7.3, -6.4, -5.6], "optB88-vdW": [-6.7, -5.6, -4.9, -4.4], "HSE06-D3(BJ)": [-6.1, -5.2, -4.6, -4.1], "ωB97M-V": [-7.3, -6.2, -5.4, -4.8], "spread": [2.6, 2.1, 1.8, 1.5]}, "log10_rate_per_site_per_second_if_it_were_the_only_reaction": {"r²SCAN+rVV10": [-8.3, -9.2, -10.0, -10.5], "rev-vdW-DF2": [-10.7, -11.3, -11.7, -12.0], "optB88-vdW": [-8.3, -9.3, -10.0, -10.5], "HSE06-D3(BJ)": [-7.1, -8.4, -9.2, -9.9], "ωB97M-V": [-7.6, -8.6, -9.4, -10.0], "spread": [3.6, 2.9, 2.5, 2.1]}}, {"equation": "OH* + FC₆H₄NH₂ → C₆H₅FN* + H₂O", "vibrations": "calculated and estimated", "over_its_transition_state_from_the_bound_molecule": {"log10_prefactor_per_second_at_250_C": 12.0, "arrhenius_activation_energy_eV_at_250_C": {"r²SCAN+rVV10": 1.7, "rev-vdW-DF2": 1.71, "optB88-vdW": 1.77, "HSE06-D3(BJ)": 1.79, "ωB97M-V": 1.78}, "log10_rate_constant_per_second": {"r²SCAN+rVV10": [-8.3, -4.5, -1.8, 0.1], "rev-vdW-DF2": [-8.4, -4.5, -1.9, 0.0], "optB88-vdW": [-9.2, -5.1, -2.4, -0.4], "HSE06-D3(BJ)": [-9.4, -5.3, -2.5, -0.5], "ωB97M-V": [-9.2, -5.2, -2.4, -0.4], "spread": [1.1, 0.8, 0.7, 0.6]}}, "log10_reverse_rate_constant_per_second": {"r²SCAN+rVV10": [0.3, 2.7, 4.4, 5.6], "rev-vdW-DF2": [0.5, 2.9, 4.5, 5.7], "optB88-vdW": [-0.1, 2.4, 4.1, 5.4], "HSE06-D3(BJ)": [-0.6, 2.0, 3.8, 5.1], "ωB97M-V": [-0.9, 1.8, 3.6, 4.9], "spread": [1.4, 1.1, 0.9, 0.8]}, "desorption_of_its_by_product": {"log10_prefactor_per_second_at_250_C": 16.4, "arrhenius_activation_energy_eV_at_250_C": {"r²SCAN+rVV10": 0.39, "optB88-vdW": 0.4, "HSE06-D3(BJ)": 0.36, "ωB97M-V": 0.36}, "log10_rate_constant_per_second": {"r²SCAN+rVV10": [11.7, 12.6, "at once", "at once"], "rev-vdW-DF2": [12.4, "at once", "at once", "at once"], "optB88-vdW": [11.7, 12.6, "at once", "at once"], "HSE06-D3(BJ)": [12.2, 13.0, "at once", "at once"], "ωB97M-V": [12.1, 12.9, "at once", "at once"], "spread": [0.7, null, null, null]}}, "log10_chance_that_a_colliding_molecule_reacts_before_it_leaves": {"r²SCAN+rVV10": [-16.2, -14.2, -12.9, -11.8], "rev-vdW-DF2": [-16.6, -14.6, -13.1, -12.1], "optB88-vdW": [-14.5, -12.9, -11.7, -10.9], "HSE06-D3(BJ)": [-16.0, -14.0, -12.7, -11.7], "ωB97M-V": [-16.4, -14.4, -13.0, -12.0], "spread": [2.1, 1.7, 1.4, 1.2]}, "log10_rate_per_site_per_second_if_it_were_the_only_reaction": {"r²SCAN+rVV10": [-11.8, -9.9, -8.6, -7.6], "rev-vdW-DF2": [-12.2, -10.2, -8.8, -7.8], "optB88-vdW": [-10.2, -8.5, -7.4, -6.6], "HSE06-D3(BJ)": [-11.6, -9.7, -8.4, -7.4], "ωB97M-V": [-12.0, -10.1, -8.7, -7.7], "spread": [2.0, 1.7, 1.4, 1.2]}}]}, "run_times": ["placing of the adsorbate's starts, by geometry alone: 4 s on 4 vCPUs (AMD EPYC).", "relaxations with a learned potential, and not DFT, 2 runs (123 atoms): 2 to 80 s each on one shared H100.", "anneals by molecular dynamics, and relaxations with a learned potential, and not DFT, 3 runs (120 to 123 atoms): 13 to 63 s each on one shared H100.", "search for poses with the learned potential PET-MAD-S 1.6.0 and D3 (123 atoms): 2,858 s on 16 vCPUs (AMD EPYC).", "r²SCAN+rVV10 relaxation, with the learned potential PET-MAD choosing the steps, 11 runs (109 to 123 atoms): 41 to 244 s each on 16 vCPUs (AMD EPYC, Intel Xeon).", "r²SCAN+rVV10 single point, with a search for lower electronic states, 12 runs (109 to 123 atoms): 53 to 310 s each on 16 vCPUs (AMD EPYC, Intel Xeon).", "r²SCAN+rVV10 relaxation of a molecule in the DFT code, with the learned potential PET-MAD choosing the steps, 2 runs (3 to 14 atoms): 34 to 106 s each on 8 vCPUs (AMD EPYC, Intel Xeon).", "r²SCAN+rVV10 single point of a molecule in the DFT code, with a search for lower electronic states, 2 runs (3 to 14 atoms): 33 to 46 s each on 8 vCPUs (AMD EPYC, Intel Xeon).", "search for the step's paths with the learned potential PET-MAD and D3(BJ), 2 runs (123 atoms): 3,572 to 7,479 s each on 16 vCPUs (AMD EPYC, Intel Xeon).", "first guesses at the step's saddles with the learned potential PET-MAD and D3(BJ), 2 runs (123 atoms): 321 to 491 s each on 16 vCPUs (AMD EPYC, Intel Xeon).", "searches for saddles and their ends with a learned potential, and not DFT, 6 runs (123 atoms): 32 to 300 s each on one shared H100.", "turning groups about their bonds, with no energies, 2 runs: 2 to 3 s each on 4 vCPUs (Intel Xeon).", "checks of the proposed structures with the learned potential PET-MAD and D3(BJ), 2 runs (123 atoms): 322 to 530 s each on 8 vCPUs (AMD EPYC).", "r²SCAN+rVV10 search for saddles and their ends in the DFT code, with the learned potential PET-MAD choosing the steps, 2 runs (123 atoms): 427 to 1,081 s each on 32 vCPUs (AMD EPYC, Intel Xeon).", "rev-vdW-DF2 single point of a molecule in the DFT code, with a search for lower electronic states, 2 runs (3 to 14 atoms): 32 to 40 s each on 8 vCPUs (Intel Xeon).", "optB88-vdW single point of a molecule in the DFT code, with a search for lower electronic states, 2 runs (3 to 14 atoms): 33 to 45 s each on 8 vCPUs (Intel Xeon).", "HSE06-D3(BJ) single point of a molecule in the DFT code, with a search for lower electronic states, 2 runs (3 to 14 atoms): 30 to 36 s each on 8 vCPUs (AMD EPYC, Intel Xeon).", "ωB97M-V single point of a molecule in the DFT code, with a search for lower electronic states, 2 runs (3 to 14 atoms): 71 to 84 s each on 8 vCPUs (AMD EPYC, Intel Xeon).", "rev-vdW-DF2 single point, with a search for lower electronic states, 2 runs (109 to 123 atoms): 44 to 62 s each on 16 vCPUs (AMD EPYC, Intel Xeon).", "optB88-vdW single point, with a search for lower electronic states, 2 runs (109 to 123 atoms): 55 to 123 s each on 16 vCPUs (AMD EPYC, Intel Xeon).", "HSE06-D3(BJ) single point, with a search for lower electronic states (109 atoms): 15 s on one H100.", "ωB97M-V single point, with a search for lower electronic states (109 atoms): 29 s on one H200.", "rev-vdW-DF2 single points on 3 structures in the DFT code, with a search for lower electronic states (123 atoms): 405 s on 16 vCPUs (Intel Xeon).", "optB88-vdW single points on 3 structures in the DFT code, with a search for lower electronic states (123 atoms): 221 s on 16 vCPUs (Intel Xeon).", "HSE06-D3(BJ) single points on 3 structures in the DFT code, with a search for lower electronic states (123 atoms): 1,723 s on 16 vCPUs (Intel Xeon).", "ωB97M-V single points on 3 structures in the DFT code, with a search for lower electronic states (123 atoms): 1,569 s on 16 vCPUs (AMD EPYC).", "rev-vdW-DF2 single points on 4 structures in the DFT code, with a search for lower electronic states (123 atoms): 407 s on 16 vCPUs (AMD EPYC).", "optB88-vdW single points on 4 structures in the DFT code, with a search for lower electronic states (123 atoms): 414 s on 16 vCPUs (Intel Xeon).", "HSE06-D3(BJ) single points on 4 structures in the DFT code, with a search for lower electronic states (123 atoms): 936 s on 16 vCPUs (AMD EPYC).", "ωB97M-V single points on 4 structures in the DFT code, with a search for lower electronic states (123 atoms): 2,108 s on 16 vCPUs (AMD EPYC).", "r²SCAN+rVV10 force constants by finite differences in the DFT code, 12 runs (109 to 123 atoms): 85 to 1,711 s each on 16 vCPUs (AMD EPYC, Intel Xeon).", "r²SCAN+rVV10 force constants by finite differences in the DFT code (14 atoms): 1,684 s on 8 vCPUs (Intel Xeon).", "HSE06-D3(BJ) single point, with a search for lower electronic states (123 atoms): 332 s on 16 vCPUs (AMD EPYC).", "ωB97M-V single point, with a search for lower electronic states (123 atoms): 1,782 s on 16 vCPUs (Intel Xeon).", "r²SCAN+rVV10 search for saddles and their ends in the DFT code, with the learned potential PET-MAD choosing the steps (123 atoms): 709 s on 16 vCPUs (Intel Xeon)."]}